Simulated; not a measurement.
{"stack_from_the_bottom_up": "Cu(001) | Al-terminated RuAl(001)", "subject": "The electrical resistance and the adhesion of a clean, sharp join of two conductors, as at the floor of a via in a chip's wiring.", "series": ["Sharp joins of Cu and RuAl (what changes is their faces or their orientation, and with those the strains of the match)", "Sharp joins with Cu(001) (what changes is the other conductor, and with it the match of the lattices)", "Sharp joins with Al-terminated RuAl(001) (what changes is the other conductor, and with it the match of the lattices)"], "method": {"structure": "Plane-wave PAW r²SCAN in our DFT code, at 0 K, with a smooth cutoff centred on 450 eV and no spin–orbit coupling. The slab has 161 atoms and 86 Å², with vacuum beyond it and a dipole correction. Its crystals share one plane lattice, at which each bulk was relaxed along the normal. Each lead's outer planes keep that bulk's spacing, and the upper ones move as one block. The rest was relaxed with 10 k-points in the plane and 0.2 eV of Gaussian smearing, without spin.", "search": "The learned potentials PET-MAD-XS and PET-MAD proposed forms, in 360 relaxations and short anneals. Those varied each crystal's translation and twin, and the number of each lead's atoms at its face (by whole formula units), which come from or go to its bulk. 2 of 2 independent searches ended within 0.01 J/m² of PET-MAD's lowest. r²SCAN relaxed 6 forms, and the lowest that kept both leads' crystals whole is given. The faces, their terminations and orientation, and the repeat were chosen, and not searched. The interfaces were kept sharp, so mixing and reaction weren't tried.", "resistance": "Landauer transmission at zero bias between two semi-infinite perfect crystals, from plane-wave PAW DFT in our DFT code, in r²SCAN, PBEsol and LAK (the meta-GGA of Lebeda, Aschebrock and Kümmel), all on one structure. The junction's potential comes from a slab of 309 atoms, with about 15 Å or more of each crystal, k-points that span 38 Å or more, a Gaussian smearing of 0.1 eV and no search for lower electronic states. Each crystal's potential comes from a bulk run of its own. The plane waves fade out smoothly around 450 eV in r²SCAN, 360 eV in PBEsol and 570 eV in LAK. The conductance per area, G, is averaged over the electrons' energies at 300 K, with the atoms at rest, and is summed over 52 inequivalent k-points in r²SCAN, on a fixed mesh of 10×10. With G₁ and G₂ the perfect crystals' ballistic conductances, the specific resistance is 1/G − (1/G₁ + 1/G₂)/2, a formula that takes the arriving electrons' directions to be randomised. 1 fΩ m² is 10⁻¹⁵ Ω m².", "adhesion": "The work of adhesion parts two materials. A bare lead is left with a perfect, pure face, for which any atoms come from or go to its bulk. Each half keeps the stack's plane lattice, and was shaken and relaxed by r²SCAN, with no search for reconstructions. The energies are single points with 24 k-points and 0.15 eV of smearing, extrapolated to none, each with a search for lower electronic states, which tries other magnetic orders in r²SCAN only. PBEsol and RPBE use r²SCAN's structures, scaled evenly to their own mean volume of the two leads."}, "checks_and_errors": {"resistance": "This method missed its lab check. On sharp joins of 27 pairs of elemental metals, the main method differed from the resistances measured in cold, mostly sputtered multilayers by a factor of 1.8 on average, with 16 too high, and several off by over threefold. A magnet counted by a quarter of the sum of its two spins' resistances. Without the 4 pairs that mix most in those samples the mean factor was 1.6. Where two pairs' measurements differ by over 75%, it ordered them rightly 83% of the time. Through a layer of h-BN it was many orders of magnitude under the one measurement, whose transferred sheet may not have been in clean contact. We found no usable measurement for a conducting liner, a residue or a compound's join. As a second code, SIESTA with TBtrans repeated 88 of our smaller junctions in PBEsol, on the same structures and by the same formula. Of those, 53 had a liner or residue, and 81 were drawn at random. It gave no result on 2 more. It hadn't finished 2 more. Our DFT code's whole resistance differed from SIESTA's by a median 1.9%, and by at most 17%.", "adhesion": "Works of adhesion missed our lab check, on 12 similar pairs, nearly all with Cu. Clean cells at 0 K differed from the measurements, most of which were made hot, by 99% of their size on average (10 too high).", "our_tests_of_these_stacks": "In 12 stacks, longer leads with refined k-points moved the resistance by under 4%, but by 9% through graphene. In eight, denser k-points moved the work by under 1%. Relaxing 4 Å more of each lead moved the work by up to 3%, and the resistance by up to 4% in six joins and by 5, 9 and 21% through three crystalline films. In 12 joins drawn at random, a search of twice the effort from another seed found a form over 0.01 J/m² lower once, by 0.02 J/m². Another orientation can change both values far more. ", "limits": "A real join is often rough, mixed or contaminated. A small repeat has no widely spaced misfit dislocations, and fixes the crystals' orientation and strain."}, "layers_in_r²SCAN": {"lower Cu": {"crystal": "fcc", "surface_cells": 13, "principal_strains_in_the_plane_percent": [1.7, 1.7], "strain_along_the_normal_percent": -2.6}, "upper RuAl": {"crystal": "CsCl type", "surface_cells": 10, "principal_strains_in_the_plane_percent": [-1.7, -1.7], "strain_along_the_normal_percent": 1.6, "least_angle_between_its_closest_rows_and_those_of_the_crystal_below_deg": 15}, "atoms_added_to_the_lower_and_the_upper_lead's_perfect_face": [0, 0]}, "resistance": {"by_method": {"r²SCAN": {"specific_resistance_fOhm_m2": 1.07, "conductance_per_fOhm_m2": 0.517, "perfect_crystal's_ballistic_conductance_per_fOhm_m2": {"lower Cu": 1.1, "upper RuAl": 1.22}, "percent_of_channels_reflected": {"lower Cu": 52.9, "upper RuAl": 57.8}, "percent_that_must_reflect_for_want_of_a_channel_at_the_same_wavevector_of_this_cell": {"lower Cu": 1.0, "upper RuAl": 12.0}, "change_in_the_resistance_on_every_other_k_point_percent": 1.2}, "PBEsol": {"specific_resistance_fOhm_m2": 1.06, "conductance_per_fOhm_m2": 0.5214, "perfect_crystal's_ballistic_conductance_per_fOhm_m2": {"lower Cu": 1.1, "upper RuAl": 1.24}, "percent_of_channels_reflected": {"lower Cu": 52.5, "upper RuAl": 58.0}, "percent_that_must_reflect_for_want_of_a_channel_at_the_same_wavevector_of_this_cell": {"lower Cu": 1.0, "upper RuAl": 12.0}, "change_in_the_resistance_on_every_other_k_point_percent": 0.7}, "LAK": {"specific_resistance_fOhm_m2": 1.1, "conductance_per_fOhm_m2": 0.5071, "perfect_crystal's_ballistic_conductance_per_fOhm_m2": {"lower Cu": 1.1, "upper RuAl": 1.21}, "percent_of_channels_reflected": {"lower Cu": 53.7, "upper RuAl": 58.0}, "percent_that_must_reflect_for_want_of_a_channel_at_the_same_wavevector_of_this_cell": {"lower Cu": 2.0, "upper RuAl": 11.0}, "change_in_the_resistance_on_every_other_k_point_percent": 1.4}}, "range_across_methods_as_percent_of_their_mean": 3.8, "what_it_adds_to_a_via_of_10_by_10_nm_in_r²SCAN_ohm": 10.7, "specific_resistance_if_the_join_scattered_every_electron_at_random_from_r²SCAN's_leads_fOhm_m2": 0.864}, "adhesion": {"lower Cu | upper RuAl": {"work_of_adhesion_J_m2": {"r²SCAN": 2.3, "PBEsol": 2.51, "RPBE": 1.79}, "work_functions_of_the_parted_faces_in_r²SCAN_eV": {"lower half": 4.51, "upper half": 3.09}}}, "other_low_forms": [{"r²SCAN_energy_over_the_given_form_J_m2": 0.016, "atoms_added_to_the_lower_and_the_upper_lead's_perfect_face": [-1, 0], "r²SCAN_specific_resistance_fOhm_m2": 1.15}], "bonds_and_charges_in_r²SCAN": {"lower Cu | upper RuAl": {"spacing_of_the_two_first_layers_A": 1.85, "their_ranges_of_heights_A": [0.79, 0.08], "pairs_of_the_two_materials": {"Cu-Al": {"shortest_A": 2.4, "within_3.04_A": {"per_nm2": 46.5, "mean_A": 2.62}}, "Cu-Ru": {"shortest_A": 2.98, "within_3.32_A": {"per_nm2": 10.5, "mean_A": 3.03}}}, "atoms_at_the_interface": {"lower Cu": {"Cu": {"atoms": 13, "mean_bader_charge_e": -0.44}}, "upper RuAl": {"Al": {"atoms": 10, "mean_bader_charge_e": 1.98}}}}, "the leads' deeper relaxed planes": {"lower Cu": {"Cu": {"atoms": 39, "mean_bader_charge_e": 0.0}}, "upper RuAl": {"Ru": {"atoms": 20, "mean_bader_charge_e": -2.31}, "Al": {"atoms": 10, "mean_bader_charge_e": 2.15}}}, "net_bader_charge_e_per_nm2": {"lower Cu": -6.7, "upper RuAl": 6.7}}, "structure": {"about": "The relaxed slab. Its first 39 atoms and its next 30 are perfect crystal, which the lower and the upper lead continue.", "cell_A": [[9.2747, 0.0, 0.0], [0.0, 9.2747, 0.0], [0.0, 0.0, 35.0]], "atoms_A": [["Cu", 1.784, 8.918, 9.984], ["Cu", 3.21, 6.778, 9.984], ["Cu", 4.637, 4.637, 9.984], ["Cu", 6.064, 2.497, 9.984], ["Cu", 7.491, 0.357, 9.984], ["Cu", 8.918, 7.491, 9.984], ["Cu", 1.07, 5.351, 9.984], ["Cu", 2.497, 3.21, 9.984], ["Cu", 3.924, 1.07, 9.984], ["Cu", 5.351, 8.205, 9.984], ["Cu", 6.778, 6.064, 9.984], ["Cu", 8.205, 3.924, 9.984], ["Cu", 0.357, 1.784, 9.984], ["Cu", 2.14, 1.427, 8.242], ["Cu", 3.567, 8.561, 8.242], ["Cu", 4.994, 6.421, 8.242], ["Cu", 6.421, 4.281, 8.242], ["Cu", 7.848, 2.14, 8.242], ["Cu", 0.0, 0.0, 8.242], ["Cu", 1.427, 7.134, 8.242], ["Cu", 2.854, 4.994, 8.242], ["Cu", 4.281, 2.854, 8.242], ["Cu", 5.707, 0.713, 8.242], ["Cu", 7.134, 7.848, 8.242], ["Cu", 8.561, 5.707, 8.242], ["Cu", 0.713, 3.567, 8.242], ["Cu", 2.497, 3.21, 6.5], ["Cu", 3.924, 1.07, 6.5], ["Cu", 5.351, 8.205, 6.5], ["Cu", 6.778, 6.064, 6.5], ["Cu", 8.205, 3.924, 6.5], ["Cu", 0.357, 1.784, 6.5], ["Cu", 1.784, 8.918, 6.5], ["Cu", 3.21, 6.778, 6.5], ["Cu", 4.637, 4.637, 6.5], ["Cu", 6.064, 2.497, 6.5], ["Cu", 7.491, 0.357, 6.5], ["Cu", 8.918, 7.491, 6.5], ["Cu", 1.07, 5.351, 6.5], ["Al", 5.573, 6.481, 24.922], ["Al", 8.355, 7.408, 24.922], ["Al", 1.863, 8.336, 24.922], ["Al", 4.645, 9.263, 24.922], ["Al", 7.428, 0.916, 24.922], ["Al", 0.935, 1.843, 24.922], ["Al", 3.718, 2.771, 24.922], ["Al", 6.5, 3.698, 24.922], ["Al", 0.008, 4.626, 24.922], ["Al", 2.79, 5.553, 24.922], ["Ru", 3.718, 7.408, 26.437], ["Ru", 6.5, 8.336, 26.437], ["Ru", 0.008, 9.263, 26.437], ["Ru", 2.79, 0.916, 26.437], ["Ru", 5.573, 1.843, 26.437], ["Ru", 8.355, 2.771, 26.437], ["Ru", 1.863, 3.698, 26.437], ["Ru", 4.645, 4.626, 26.437], ["Ru", 7.428, 5.553, 26.437], ["Ru", 0.935, 6.481, 26.437], ["Al", 5.573, 6.481, 27.953], ["Al", 8.355, 7.408, 27.953], ["Al", 1.863, 8.336, 27.953], ["Al", 4.645, 9.263, 27.953], ["Al", 7.428, 0.916, 27.953], ["Al", 0.935, 1.843, 27.953], ["Al", 3.718, 2.771, 27.953], ["Al", 6.5, 3.698, 27.953], ["Al", 0.008, 4.626, 27.953], ["Al", 2.79, 5.553, 27.953], ["Cu", 5.631, 1.986, 17.396], ["Cu", 0.544, 1.646, 16.607], ["Cu", 3.653, 7.276, 17.396], ["Cu", 4.643, 4.63, 17.341], ["Cu", 3.121, 1.19, 17.308], ["Cu", 7.635, 0.537, 16.608], ["Cu", 8.734, 7.622, 16.606], ["Cu", 1.207, 6.158, 17.311], ["Cu", 2.005, 3.637, 17.392], ["Cu", 1.64, 8.731, 16.615], ["Cu", 6.171, 8.068, 17.312], ["Cu", 7.285, 5.621, 17.395], ["Cu", 8.071, 3.106, 17.308], ["Cu", 0.745, 3.663, 15.271], ["Cu", 2.241, 1.39, 15.043], ["Cu", 3.66, 8.529, 15.274], ["Cu", 5.112, 6.395, 15.522], ["Cu", 6.399, 4.162, 15.519], ["Cu", 7.884, 2.235, 15.04], ["Cu", 0.002, -0.002, 14.875], ["Cu", 1.394, 7.036, 15.043], ["Cu", 2.882, 5.109, 15.522], ["Cu", 4.168, 2.874, 15.522], ["Cu", 5.614, 0.739, 15.272], ["Cu", 7.036, 7.881, 15.041], ["Cu", 8.53, 5.611, 15.267], ["Cu", 1.089, 5.295, 13.447], ["Cu", 2.56, 3.283, 13.536], ["Cu", 3.981, 1.086, 13.447], ["Cu", 5.294, 8.186, 13.447], ["Cu", 6.717, 5.99, 13.533], ["Cu", 8.188, 3.978, 13.446], ["Cu", 0.41, 1.88, 13.41], ["Cu", 1.881, 8.867, 13.409], ["Cu", 3.285, 6.714, 13.536], ["Cu", 4.638, 4.636, 13.66], ["Cu", 5.991, 2.557, 13.535], ["Cu", 7.396, 0.405, 13.408], ["Cu", 8.869, 7.393, 13.408], ["Cu", 1.445, 7.105, 11.737], ["Cu", 2.889, 4.994, 11.742], ["Cu", 4.281, 2.887, 11.742], ["Cu", 5.69, 0.736, 11.701], ["Cu", 7.105, 7.83, 11.737], ["Cu", 8.539, 5.69, 11.701], ["Cu", 0.737, 3.584, 11.701], ["Cu", 2.171, 1.443, 11.737], ["Cu", 3.585, 8.538, 11.701], ["Cu", 4.994, 6.386, 11.741], ["Cu", 6.387, 4.279, 11.741], ["Cu", 7.831, 2.169, 11.737], ["Cu", 0.001, 0.0, 11.764], ["Al", 5.515, 6.443, 18.998], ["Al", 8.344, 7.416, 18.964], ["Al", 1.857, 8.324, 18.968], ["Al", 4.644, 9.265, 18.925], ["Al", 7.432, 0.93, 18.964], ["Al", 0.948, 1.838, 18.962], ["Al", 3.772, 2.812, 18.998], ["Al", 6.457, 3.756, 18.999], ["Al", 0.008, 4.626, 18.919], ["Al", 2.83, 5.5, 18.997], ["Ru", 3.703, 7.41, 20.377], ["Ru", 6.485, 8.34, 20.351], ["Ru", 0.007, 9.265, 20.377], ["Ru", 2.805, 0.915, 20.352], ["Ru", 5.586, 1.844, 20.376], ["Ru", 8.357, 2.788, 20.349], ["Ru", 1.861, 3.686, 20.374], ["Ru", 4.644, 4.628, 20.431], ["Ru", 7.428, 5.569, 20.374], ["Ru", 0.932, 6.465, 20.35], ["Al", 5.576, 6.494, 21.914], ["Al", 8.353, 7.41, 21.899], ["Al", 1.861, 8.334, 21.899], ["Al", 4.645, 9.264, 21.902], ["Al", 7.428, 0.919, 21.899], ["Al", 0.936, 1.844, 21.899], ["Al", 3.714, 2.759, 21.914], ["Al", 6.512, 3.696, 21.913], ["Al", 0.007, 4.626, 21.901], ["Al", 2.777, 5.557, 21.914], ["Ru", 3.717, 7.411, 23.413], ["Ru", 6.502, 8.339, 23.411], ["Ru", 0.008, 9.264, 23.413], ["Ru", 2.788, 0.913, 23.411], ["Ru", 5.573, 1.841, 23.413], ["Ru", 8.358, 2.769, 23.41], ["Ru", 1.86, 3.698, 23.413], ["Ru", 4.645, 4.626, 23.415], ["Ru", 7.43, 5.554, 23.413], ["Ru", 0.932, 6.483, 23.411]]}, "run_times": ["r²SCAN relaxation of a bulk crystal, in our DFT code (1 atoms): 7 s on 8 vCPUs (AMD EPYC).", "r²SCAN relaxation of a bulk crystal, in our DFT code (2 atoms): 7 s on 16 vCPUs (AMD EPYC).", "r²SCAN relaxation of the bulk crystals on their common plane lattice, in our DFT code (1 atoms): 24 s on 16 vCPUs (AMD EPYC).", "search for the stack's forms with the learned potentials PET-MAD-XS and PET-MAD, 2 runs (161 atoms): 868 to 1,330 s each on 16 vCPUs (AMD EPYC, Intel Xeon).", "r²SCAN relaxation of the stack, in our DFT code, 6 runs (158 to 161 atoms): 19 to 25 s each on one H200.", "r²SCAN single point of a strained bulk crystal, in our DFT code (1 atoms): 28 s on 16 vCPUs (AMD EPYC).", "r²SCAN single point, in our DFT code, 3 runs (91 to 161 atoms): 34 to 72 s each on one H200.", "r²SCAN relaxation of one of the parted halves, in our DFT code, 2 runs (70 to 91 atoms): 89 to 155 s each on 16 vCPUs (AMD EPYC).", "PBEsol relaxation of a bulk crystal, in our DFT code (1 atoms): 6 s on 8 vCPUs (AMD EPYC).", "PBEsol relaxation of a bulk crystal, in our DFT code (2 atoms): 10 s on 16 vCPUs (AMD EPYC).", "PBEsol single point, in our DFT code, 3 runs (70 to 161 atoms): 20 to 45 s each on one H200.", "RPBE relaxation of a bulk crystal, in our DFT code (1 atoms): 10 s on 8 vCPUs (AMD EPYC).", "RPBE relaxation of a bulk crystal, in our DFT code (2 atoms): 6 s on 16 vCPUs (AMD EPYC).", "RPBE single point, in our DFT code, 3 runs (70 to 161 atoms): 24 to 45 s each on one H200.", "r²SCAN single point, in our DFT code (70 atoms): 1,243 s on 16 vCPUs (AMD EPYC).", "r²SCAN transmission in our DFT code, 2 runs (308 to 309 atoms): 133 to 138 s each on one H200.", "PBEsol transmission in our DFT code (309 atoms): 104 s on one H200.", "LAK transmission in our DFT code (309 atoms): 196 s on one H200."]}